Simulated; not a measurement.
{"formula": "NiGeS3", "space_group": "Amm2", "property": "Bader charges", "method": {"name": "r²SCAN+rVV10, with Bader's analysis of the density", "program": "our DFT code", "known_error": "In our tests on over 100 crystals, our DFT code's and VASP's mean charges of an element differed by 0.01 e in the median, and by about 0.3 e at most, in perchlorates, where our DFT code's match a calculation with all the electrons."}, "notes": ["Sites are numbered by element in the order of the structure's list, and are given only where an element's atoms differ by 0.05 e or more.", "A Bader charge is not an oxidation state: in a salt it's usually smaller, and in an alloy it also counts how the atoms share the space.", "Our own script averages the atoms' charges, and gives any maximum of the density on a bond between two like atoms of a non-metal or metalloid to those atoms."], "caution": "The crystal's structure or ground state is in some doubt; see the notes after the results.", "structure": {"cell": {"a": 3.332, "b": 6.245, "c": 11.984}, "sites": [["Ni", "2a", 0, 0, 0], ["Ge", "2b", 0.5, 0, 0.401], ["S", "2a", 0, 0, 0.2805], ["S", "4e", 0.5, 0.2244, 0.0234]], "relaxed_in": "r²SCAN+rVV10", "starting_structure": "a calculated one from the Alexandria database"}, "values": {"mean_charges_e": {"Ni": 0.61, "Ge": 1.35, "S": -0.65}, "charges_of_unlike_sites_e": {"S1": -0.71, "S2": -0.62}, "mean_basin_volumes_Å3": {"Ni": 14.6, "Ge": 13.4, "S": 27.7}}, "ground_state": {"method": "r²SCAN+rVV10", "program": "our DFT code", "energy_above_hull_meV_per_atom": 124, "magnetic_order": "none"}, "notes_on_the_results": {"notes": ["The basins leave out 11% of the cell, where the density is under 0.001 electrons per bohr³.", "The remaining notes are on the crystal's structure and ground state.", "Another structure of this formula, one built by analogy with a form of PdGeS₃, in space group C2/m, lies 92 meV per atom below the crystal.", "At its size, the gap in r²SCAN+rVV10 is typically 20 to 40% too narrow, by our tests, and can be under half the real one."]}, "run_times": {"this_property": ["Our DFT code, r²SCAN+rVV10 single point with Bader charges (5 atoms, 288 k-points): 20 s on 4 vCPUs (AMD EPYC)."]}}